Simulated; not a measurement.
{"material": "amorphous SiO₂/largely crystalline HfO₂ with an oxide layer of 50% Na and 50% Tc, at 10.9×10¹⁴ cations/cm²", "family": "thinner and thicker dipole layers between amorphous silica and largely crystalline hafnia", "design": {"dopant": "Na", "codopant": "Tc", "share": 50, "cations": 12}, "added_cations_1e14_per_cm2": {"Na": 5.44, "Tc": 5.44}, "method": "Learned potentials made this structure. NEP89 quenched the two films, and PET-MAD relaxed them, and then, with every mass set to 25 u, melted the middle of the stack at 5000 K, held it at 3200 K for 4.5 ps, cooled it to 1400 K in 9 ps and then to 100 K, and relaxed it. r²SCAN at 500 eV (PAW, Γ point, dipole correction) then relaxed it for up to 12 steps, towards 0.12 eV/Å. Atoms tagged 0 stayed where the potentials put them, and those tagged 2 moved as one body. The undoped stacks' and crystalline oxides' values were calculated beforehand in the DFT code, with the same PAW files. A threshold shift is the vacuum step of a blank, which is the same stack with a layer of HfO₂, less this stack's. In trials with Tc alone, at eight cations a cell, no chain of bonds joined the silica to the hafnia in 8 of 11 cells. The shift of such a cell is that of two separate faces with the oxide between them, and not of a bonded gate stack. The blank's layer has as many cations as this one. What HSE06 adds to the blank is taken from a blank with eight. No cell was tested for whether bonds still join the silica to the hafnia.", "check_against_measurements": "At this dose the method failed its check. With La, Al and Y, mean shifts from the blank were 0.37 V off, where predicting no shift gives 0.29, though the three came out in the measured order. From the stack with no layer, which wasn't the check's zero, they were 0.20 V off. The measured values were interpolated or scaled from other doses, and the other elements and quantities are unchecked at this one. No measured shift was compared for Na. No measured shift was compared for Tc.", "limits": "There is no silicon channel, gate metal or fixed charge, and the layer was put at the interface by hand. The potentials have no explicit long-range electrostatics. PET-MAD's energies favour large dipoles more than r²SCAN's do, so it probably exaggerates differences between layers. The slab's free faces can set its gap. The melt's height is fixed by an assumed volume for each oxide, which the added thickness mostly repeats.", "note": "This is one small glass. Its step scatters from glass to glass by 0.6 to 1.2 V, depending on the layer, so only the mean of many is a prediction. A state's shares are as the DFT code divides it among the atoms, and another division would give other shares.", "zero_of_the_shifts": "The blank only adds HfO₂ to HfO₂, which should shift nothing, yet its vacuum step lies 0.41 ± 0.05 V from that of the stack with no layer, for an unknown cause. So the zero of these shifts is unsure by about that much, and those from the blank were mostly more negative than the measured ones.", "r2SCAN": {"vacuum_step_hafnia_less_silica_eV": 2.994, "slab_gap_eV": 1.296, "highest_filled_state_shares": {"O": 0.96, "Si": 0.0, "Hf": 0.04, "Tc": 0.0, "Na": 0.0}, "lowest_empty_state_shares": {"O": 0.48, "Si": 0.0, "Hf": 0.01, "Tc": 0.49, "Na": 0.01}, "threshold_shift_V": -4.68, "largest_force_left_eV_per_angstrom": 0.244, "dopants": {"Na": {"effective_coordination_number": 4.13, "oxygen_bond_angstrom": 2.37, "share_of_its_oxygens_on_Si": 0.12, "share_of_its_oxygens_on_Hf": 0.42}, "Tc": {"effective_coordination_number": 4.07, "oxygen_bond_angstrom": 1.726, "share_of_its_oxygens_on_Si": 0.0, "share_of_its_oxygens_on_Hf": 0.4}}, "Si_O_Si_bridges": 48, "oxygens_on_one_Si": 0, "O_O_bonds": 0}, "structure_from_the_learned_potentials": {"cell_angstrom": [10.5, 10.5, 32.0], "elements": "O O O O O Si O Si O O O O Si O Si O Si O Si O O O O Si O Si Si Si O Si O O O Si O Si Si O Si Si O O Si O O Si O Si O O O O O O O Si Si O O O O Si O O O O O O Si O O Si O Hf O O O O Hf Hf O O Hf O O Hf O O Hf O Hf O O O O O Hf O Hf O O O O O O O Hf O O O Hf Hf Hf O O Hf O Hf Hf O O O Hf Hf Hf O O O O O O Hf Hf Hf O O Hf O O O O O O Hf O O O O Tc O O Tc Tc O O O Na Na O O O Na O Na O O O O O Tc O O Tc O O Na O Tc O Na", "tags": "000101110101011001100000000101101110000000101101110011000101111110111101122221211211221121212222121122221221211221121212221111222112111211111212111111111111111111111111111111111111", "positions_angstrom": [[1.98, 3.914, 7.862], [7.871, 2.614, 7.98], [5.545, 5.747, 6.484], [4.778, 7.804, 9.994], [4.013, 0.08, 5.904], [1.209, 1.504, 11.758], [3.351, 5.372, 10.25], [0.606, 4.628, 11.635], [9.98, 6.447, 5.102], [8.532, 2.505, 12.606], [4.756, 4.007, 8.252], [5.332, 1.05, 11.254], [0.583, 4.335, 8.592], [6.734, 9.532, 10.07], [3.981, 8.609, 11.154], [0.914, 9.46, 8.842], [7.845, 2.907, 6.365], [0.84, 3.062, 11.798], [2.078, 10.483, 9.41], [8.814, 4.104, 5.844], [8.344, 1.584, 5.53], [6.611, 7.559, 8.161], [1.002, 4.284, 5.448], [5.262, 9.753, 6.52], [1.362, 9.98, 6.328], [8.335, 0.04, 6.052], [10.143, 5.045, 5.943], [8.854, 1.092, 11.878], [5.351, 8.254, 5.897], [5.528, 4.403, 12.281], [10.39, 0.701, 12.32], [2.798, 0.661, 8.156], [9.655, 4.955, 12.271], [6.248, 10.23, 11.464], [2.732, 1.321, 12.363], [9.176, 7.733, 5.741], [5.084, 4.227, 6.682], [10.095, 8.07, 7.038], [2.203, 3.553, 6.274], [0.196, 9.522, 7.393], [6.27, 3.27, 6.114], [4.989, 9.603, 8.107], [4.098, 1.994, 11.729], [9.394, 0.018, 7.307], [8.76, 1.306, 10.25], [4.311, 4.125, 9.777], [2.123, 1.965, 5.969], [3.186, 5.96, 11.774], [7.62, 0.072, 12.282], [5.652, 4.327, 10.659], [6.756, 10.362, 6.391], [8.835, 9.25, 5.123], [2.972, 7.563, 11.829], [5.132, 9.222, 12.137], [10.26, 2.956, 8.764], [2.582, 0.539, 6.556], [6.294, 7.138, 6.614], [3.068, 9.727, 10.423], [7.734, 7.048, 5.933], [4.501, 5.607, 12.659], [8.318, 3.841, 10.36], [8.363, 3.998, 11.995], [7.057, 4.611, 12.73], [1.799, 5.395, 12.392], [1.283, 1.095, 10.211], [10.331, 5.324, 7.545], [3.61, 2.774, 10.372], [0.633, 5.096, 10.043], [8.766, 2.653, 9.327], [4.776, 3.04, 12.779], [3.7, 4.014, 5.866], [5.826, 8.621, 9.079], [10.377, 2.336, 21.503], [1.836, 7.352, 25.37], [5.333, 0.669, 26.898], [0.085, 0.982, 25.071], [5.332, 3.476, 26.836], [3.578, 3.142, 21.4], [8.836, 2.102, 25.365], [6.615, 5.962, 19.132], [9.038, 1.557, 19.365], [1.833, 0.669, 26.893], [3.55, 1.114, 22.402], [8.845, 4.772, 22.527], [5.337, 8.729, 26.844], [5.337, 7.353, 25.374], [1.215, 0.398, 18.031], [2.24, 10.019, 22.915], [3.586, 10.017, 26.469], [5.473, 2.551, 18.507], [0.087, 10.019, 26.467], [7.437, 4.184, 19.894], [3.585, 0.983, 25.078], [8.836, 5.916, 26.895], [5.331, 5.915, 26.897], [7.09, 8.761, 24.892], [0.382, 0.742, 22.702], [0.085, 6.235, 25.075], [8.839, 8.298, 21.353], [5.261, 7.124, 23.229], [1.834, 5.915, 26.891], [3.585, 6.236, 25.075], [1.832, 3.476, 26.83], [7.085, 6.237, 25.082], [1.072, 2.408, 16.135], [3.579, 3.505, 24.88], [0.083, 4.765, 26.46], [4.902, 9.912, 22.559], [0.085, 8.756, 24.889], [8.81, 1.321, 23.261], [8.643, 3.296, 21.213], [3.581, 4.766, 26.461], [5.334, 2.101, 25.368], [5.902, 7.973, 19.214], [5.332, 1.834, 23.293], [7.087, 10.019, 26.473], [5.915, 4.465, 22.168], [1.834, 2.101, 25.362], [6.926, 0.667, 22.816], [1.839, 8.727, 26.839], [8.834, 3.477, 26.834], [0.08, 3.507, 24.877], [1.646, 3.047, 20.786], [6.941, 5.974, 22.763], [0.155, 6.002, 22.649], [8.785, 7.306, 23.18], [7.083, 3.51, 24.882], [7.086, 0.986, 25.084], [8.837, 8.728, 26.847], [4.376, 4.16, 16.406], [3.624, 8.4, 20.81], [7.084, 4.766, 26.466], [5.455, 3.216, 20.596], [3.452, 8.417, 22.794], [10.156, 9.69, 21.749], [8.84, 0.67, 26.895], [5.272, 9.609, 20.428], [7.194, 9.654, 21.438], [2.037, 3.064, 18.729], [1.933, 1.06, 20.981], [1.9, 2.075, 23.294], [3.594, 8.759, 24.888], [1.849, 7.151, 23.221], [8.837, 7.355, 25.375], [0.111, 7.129, 14.828], [10.28, 6.923, 20.964], [10.235, 4.207, 19.783], [1.154, 6.382, 18.482], [10.202, 5.461, 18.542], [5.976, 6.777, 17.253], [7.289, 6.789, 20.972], [5.747, 3.331, 16.972], [9.488, 7.962, 13.818], [3.505, 1.426, 16.861], [8.769, 6.419, 18.552], [8.009, 7.149, 13.77], [7.224, 0.106, 15.202], [3.598, 4.784, 23.043], [9.184, 9.523, 14.448], [6.325, 2.213, 15.816], [5.638, 9.201, 16.137], [1.548, 9.542, 20.021], [8.726, 0.238, 16.96], [1.83, 6.298, 16.058], [4.766, 1.047, 20.629], [10.115, 8.086, 12.2], [9.134, 9.167, 19.283], [1.417, 4.733, 21.88], [6.752, 0.072, 18.854], [4.981, 8.277, 17.417], [6.983, 4.484, 17.306], [10.191, 4.674, 17.056], [1.965, 1.81, 17.434], [7.091, 2.058, 21.364], [3.467, 7.555, 17.007], [0.185, 7.58, 10.155], [4.964, 5.02, 19.592], [8.443, 0.136, 18.625], [4.33, 9.579, 18.474], [3.198, 6.435, 19.672]]}, "structure_after_r2SCAN": {"cell_angstrom": [10.5, 10.5, 32.0], "elements": "O O O O O Si O Si O O O O Si O Si O Si O Si O O O O Si O Si Si Si O Si O O O Si O Si Si O Si Si O O Si O O Si O Si O O O O O O O Si Si O O O O Si O O O O O O Si O O Si O Hf O O O O Hf Hf O O Hf O O Hf O O Hf O Hf O O O O O Hf O Hf O O O O O O O Hf O O O Hf Hf Hf O O Hf O Hf Hf O O O Hf Hf Hf O O O O O O Hf Hf Hf O O Hf O O O O O O Hf O O O O Tc O O Tc Tc O O O Na Na O O O Na O Na O O O O O Tc O O Tc O O Na O Tc O Na", "tags": "000101110101011001100000000101101110000000101101110011000101111110111101122221211211221121212222121122221221211221121212221111222112111211111212111111111111111111111111111111111111", "positions_angstrom": [[1.98, 3.914, 7.862], [7.871, 2.614, 7.98], [5.545, 5.747, 6.484], [4.775, 7.79, 9.979], [4.013, 0.08, 5.904], [1.233, 1.511, 11.765], [3.359, 5.355, 10.236], [0.628, 4.629, 11.627], [9.98, 6.447, 5.102], [8.533, 2.493, 12.568], [4.756, 4.007, 8.252], [5.368, 1.05, 11.311], [0.583, 4.335, 8.592], [6.726, 9.542, 10.066], [3.988, 8.599, 11.157], [0.914, 9.46, 8.842], [7.845, 2.907, 6.365], [0.86, 3.063, 11.71], [2.086, 10.474, 9.424], [8.814, 4.104, 5.844], [8.344, 1.584, 5.53], [6.611, 7.559, 8.161], [1.002, 4.284, 5.448], [5.262, 9.753, 6.52], [1.362, 9.98, 6.328], [8.335, 0.04, 6.052], [10.143, 5.045, 5.943], [8.882, 1.082, 11.86], [5.351, 8.254, 5.897], [5.545, 4.435, 12.296], [10.411, 0.715, 12.302], [2.798, 0.661, 8.156], [9.678, 4.938, 12.242], [6.264, 10.217, 11.498], [2.751, 1.323, 12.353], [9.176, 7.733, 5.741], [5.084, 4.227, 6.682], [10.095, 8.07, 7.038], [2.203, 3.553, 6.274], [0.196, 9.522, 7.393], [6.27, 3.27, 6.114], [4.989, 9.603, 8.107], [4.121, 1.999, 11.748], [9.394, 0.018, 7.307], [8.774, 1.294, 10.222], [4.334, 4.115, 9.794], [2.123, 1.965, 5.969], [3.196, 5.965, 11.762], [7.665, 0.051, 12.256], [5.672, 4.34, 10.661], [6.756, 10.362, 6.391], [8.835, 9.25, 5.123], [2.966, 7.562, 11.801], [5.151, 9.19, 12.123], [10.26, 2.956, 8.764], [2.582, 0.539, 6.556], [6.294, 7.138, 6.614], [3.11, 9.728, 10.397], [7.734, 7.048, 5.933], [4.535, 5.665, 12.614], [8.317, 3.846, 10.352], [8.375, 4.0, 12.003], [7.08, 4.646, 12.711], [1.832, 5.368, 12.377], [1.301, 1.087, 10.212], [10.331, 5.324, 7.545], [3.664, 2.737, 10.349], [0.638, 5.111, 10.02], [8.766, 2.657, 9.34], [4.759, 3.088, 12.76], [3.7, 4.014, 5.866], [5.823, 8.622, 9.093], [10.815, 2.863, 20.774], [2.273, 7.914, 24.562], [5.771, 1.231, 26.09], [0.523, 1.545, 24.264], [5.77, 4.038, 26.028], [4.022, 3.686, 20.611], [9.274, 2.664, 24.558], [7.09, 6.481, 18.38], [9.51, 2.129, 18.667], [2.271, 1.232, 26.085], [3.986, 1.641, 21.62], [9.271, 5.322, 21.744], [5.774, 9.291, 26.036], [5.774, 7.915, 24.567], [1.612, 0.842, 17.284], [2.68, 10.55, 22.128], [4.024, 10.58, 25.662], [5.792, 3.097, 17.714], [0.524, 10.582, 25.66], [7.895, 4.695, 19.08], [4.022, 1.546, 24.27], [9.273, 6.479, 26.088], [5.768, 6.478, 26.09], [7.527, 9.323, 24.085], [0.804, 1.244, 21.95], [0.522, 6.798, 24.268], [9.269, 8.835, 20.557], [5.698, 7.67, 22.42], [2.271, 6.478, 26.083], [4.022, 6.798, 24.268], [2.269, 4.038, 26.023], [7.522, 6.799, 24.275], [1.45, 2.821, 15.339], [4.016, 4.068, 24.073], [0.52, 5.327, 25.652], [5.36, 10.448, 21.754], [0.522, 9.318, 24.082], [9.246, 1.779, 22.475], [9.1, 3.836, 20.443], [4.019, 5.328, 25.654], [5.771, 2.664, 24.561], [6.368, 8.512, 18.406], [5.769, 2.384, 22.475], [7.524, 10.581, 25.666], [6.353, 5.018, 21.38], [2.271, 2.663, 24.554], [7.346, 1.191, 22.028], [2.276, 9.289, 26.031], [9.271, 4.04, 26.026], [0.518, 4.069, 24.069], [2.08, 3.552, 20.06], [7.386, 6.513, 21.999], [0.598, 6.553, 21.868], [9.22, 7.871, 22.37], [7.521, 4.072, 24.075], [7.523, 1.549, 24.276], [9.274, 9.29, 26.04], [4.727, 4.676, 15.555], [4.074, 8.97, 20.01], [7.521, 5.329, 25.659], [5.908, 3.749, 19.858], [3.909, 8.953, 22.002], [10.605, 10.214, 20.928], [9.277, 1.232, 26.087], [5.722, 10.157, 19.615], [7.643, 10.203, 20.599], [2.418, 3.52, 17.924], [2.397, 1.582, 20.169], [2.328, 2.62, 22.462], [4.031, 9.322, 24.08], [2.294, 7.696, 22.4], [9.274, 7.918, 24.568], [0.776, 7.401, 14.51], [10.683, 7.424, 20.143], [10.701, 4.765, 19.041], [1.651, 6.969, 17.858], [10.704, 6.053, 17.85], [6.533, 7.297, 16.474], [7.725, 7.318, 20.189], [6.087, 3.832, 16.183], [9.852, 7.937, 13.713], [3.886, 1.88, 16.096], [9.238, 6.955, 17.76], [8.577, 6.866, 13.992], [7.519, 0.521, 14.924], [4.031, 5.359, 22.239], [9.376, 9.471, 14.287], [6.637, 2.672, 15.046], [5.879, 9.55, 15.216], [1.935, 10.019, 19.326], [9.336, 0.931, 16.205], [2.584, 6.177, 15.701], [5.25, 1.591, 19.836], [10.147, 8.03, 11.982], [9.604, 9.743, 18.466], [1.832, 5.268, 21.121], [7.253, 0.656, 17.97], [5.42, 8.715, 16.655], [7.366, 4.93, 16.458], [10.809, 5.243, 16.374], [2.341, 2.25, 16.667], [7.553, 2.608, 20.597], [3.933, 7.856, 16.479], [-0.072, 7.456, 9.937], [5.426, 5.56, 18.781], [8.957, 0.739, 17.847], [4.826, 10.102, 17.629], [3.717, 7.014, 18.943]]}, "run_times": ["melt and quench of 2 cells with the learned potential PET-MAD, 64 runs (180 atoms): 3,535 to 6,091 s each on 4 vCPUs (AMD EPYC).", "r²SCAN relaxation, 128 runs (180 atoms): 208 to 1,401 s each on 16 vCPUs (AMD EPYC, Intel Xeon).", "HSE06 single point (180 atoms): 2,008 s on 16 vCPUs (AMD EPYC)."]}